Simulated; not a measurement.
{"formula": "SrHI3O9", "space_group": "P2_1/c", "property": "relaxed structure and ground state", "method": {"name": "AM05", "program": "VASP 6.6.1", "in_general": "The crystal is relaxed with density functional theory in VASP, a plane-wave PAW code, using AM05, a GGA functional, with spin. DFT starts from a learned potential's guess (PET-MAD or PET-OMat) where that lies near the starting structure, and from the starting structure too where the guess goes far. A few collinear magnetic orders are tried wherever a moment survives, and the relaxation keeps the starting symmetry unless such an order lowers it. All this is at 0 K, for perfectly ordered crystals, without zero-point energy, spin–orbit coupling, a Hubbard U or long-range dispersion forces. VASP gives the energies, forces and stresses, and our own optimiser moves the atoms and the cell, with the stress corrected for the finite cutoff."}, "structure": {"cell": {"a": 7.073, "b": 16.315, "c": 7.4, "beta": 92.7}, "sites": [["Sr", "4e", 0.2325, 0.0459, 0.3716], ["H", "4e", 0.0533, 0.6313, 0.8231], ["I", "4e", 0.1442, 0.2326, 0.0316], ["I", "4e", 0.2702, 0.5224, 0.3815], ["I", "4e", 0.3849, 0.6832, 0.8706], ["O", "4e", 0.1219, 0.5122, 0.1754], ["O", "4e", 0.1318, 0.1876, 0.2606], ["O", "4e", 0.1429, 0.1617, 0.6142], ["O", "4e", 0.1746, 0.0575, 0.0206], ["O", "4e", 0.1809, 0.6101, 0.7796], ["O", "4e", 0.2239, 0.7482, 0.4784], ["O", "4e", 0.4036, 0.2244, 0.0128], ["O", "4e", 0.4547, 0.6134, 0.0507], ["O", "4e", 0.4861, 0.0262, 0.8085]], "relaxed_in": "AM05", "starting_structure": "a calculated one from the Open Quantum Materials Database", "before_relaxation": {"space_group": "P2_1/c", "cell": {"a": 6.987, "b": 15.782, "c": 7.273, "beta": 93.35}, "sites": [["Sr", "4e", 0.2431, 0.0421, 0.3818], ["H", "4e", 0.044, 0.6308, 0.8079], ["I", "4e", 0.1469, 0.2299, 0.0326], ["I", "4e", 0.2676, 0.5269, 0.3857], ["I", "4e", 0.3812, 0.6879, 0.8569], ["O", "4e", 0.1152, 0.5178, 0.1747], ["O", "4e", 0.1366, 0.1853, 0.27], ["O", "4e", 0.1562, 0.1611, 0.6247], ["O", "4e", 0.1704, 0.0576, 0.0233], ["O", "4e", 0.1725, 0.6124, 0.7589], ["O", "4e", 0.215, 0.7399, 0.4627], ["O", "4e", 0.4126, 0.218, 0.0163], ["O", "4e", 0.4408, 0.6156, 0.046], ["O", "4e", 0.4823, 0.0265, 0.8063]]}}, "values": {"volume_Å3_per_atom": 15.23, "density_g_per_cm3": 4.78, "band_gap_eV": 3.18, "least_direct_gap_eV": 3.18, "magnetic_order": "none"}, "notes_on_the_results": {"notes": ["Relaxed SrHI₃O₉: space group P2_1/c, 56 atoms in the primitive cell, 15.23 Å³ per atom, 4.78 g/cm³", "Neighbours: Sr has 8 O at 2.51 to 2.72 Å [1 more O at 3.28 Å]. H has 1 O at 1.03 Å, and faces 1 O at 1.56 Å (O–H···O 178°). I1 and I3 have 4 O (3 at 1.80 to 1.97 and 1 at 2.27 to 2.39 Å). I2 has 3 O (1 at 1.81, 1 at 1.82 and 1 at 1.83 Å) [IO₃ trigonal pyramid]. O1 has 1 I at 1.82 Å and 2 Sr at 2.57 and 2.59 Å. O2 has 2 I at 1.85 and 2.39 Å and 1 Sr at 2.54 Å. O3 has 1 H at 1.56 Å on another atom, 1 I at 1.83 Å and 1 Sr at 2.70 Å. O4, O8 and O9 have 1 I at 1.80 to 1.83 Å and 1 Sr at 2.51 to 2.72 Å. O5 has 1 H at 1.03 Å, 1 I at 1.97 Å and 1 Sr at 2.66 Å. O6 has 1 I at 1.81 Å. O7 has 2 I at 1.85 and 2.27 Å (124° apart).", "Elemental O couldn't be calculated in AM05, so there is no formation energy.", "Magnetism: no moments survive from a start with parallel spins.", "Band gap (AM05): 3.18 eV, direct, at the zone-boundary point k = (0.5, 0, 0). Here k is in the reciprocal axes of the conventional cell."]}, "run_times": {"this_calculation": ["The learned potential PET-MAD, first guess at the structure, which DFT may not use (56 atoms): 27 s on 4 vCPUs (AMD EPYC).", "VASP, AM05 single point, 2 runs (56 atoms): 9.2 min (24 k-points) and 1.7 h (8 k-points, spin-polarised, light settings) on 32 vCPUs.", "The learned potential PET-OMat, finite-difference Hessian to precondition DFT's relaxation (56 atoms): 29 s on 4 vCPUs (AMD EPYC).", "VASP, AM05 relaxation (56 atoms, 8 k-points, 5 steps): 46 min on 32 vCPUs (AMD EPYC).", "VASP, AM05 single point with band energies (56 atoms, 12 k-points, bands at 61 k-points): 17 min on 32 vCPUs (Intel Xeon).", "Together these used 92 vCPU-hours."]}}